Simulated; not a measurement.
{"material": "I4/mmm HfH₂(101) on Fd-3m YIr₂(100)", "family": "joints between two conductors", "design": {"substrate": "YIr2", "film": "HfH2", "fit": 1}, "method": "One abrupt interface between two stoichiometric slabs in vacuum, at 0 K, with the film strained to the substrate. Indices are on the axes of each space group's standard setting. Each crystal was relaxed beforehand in r²SCAN+rVV10 in VASP. The learned potential PET-MAD ranked its faces and endings, and with D3 chose the arrangement, and but for magnetic metals and some other magnets set the film's thinning and inner displacements and each slab's far face, which DFT holds as they are. r²SCAN+rVV10 in our DFT code (PAW, 480 eV, dipole correction) relaxed up to 6 Å on each side of the interface, and the same atoms of each slab alone, for up to three pairs of endings. The values are those of the pair with the highest work of separation less the cost of its two cuts, which is the potential's less what the bare slabs gain in DFT.", "check_against_measurements": {"summary": "The works were compared with published values for 30 pairs. The 6 pairs of solid elements, whose values rest on estimated surface energies, were 0.27 J/m² off (root mean square), but the 24 of a metal on a carbide, nitride or boride, mostly measured as liquid drops and then raised by 28% (the median by which the solid metals' calculated surface energies exceed their liquids' measured surface tensions), were 1.3 J/m² too high on average, and their differences hardly beat predicting none (1.15 against 1.26 J/m²). The work functions of 41 faces, nearly all of elements, were 0.31 eV off, and 0.11 eV too low on average. Works between other compounds, and the distance, are unchecked. About a fifth of the library was added after this comparison: most of its magnets, ordered alloys and semimetals, every crystal of over 24 atoms, and those with Pr, Nd or a noble gas.", "properties": {"work of separation": {"bar": "missed, with an error in a change of 1.18 J/m², against a bar of 0.45 and 1.44 for predicting no change", "least_change_taken_as_resolved": "1.45 J/m²"}, "contact potential": {"bar": "missed, with an error in a change of 0.41 eV, against a bar of 0.30 and 0.82 for predicting no change", "least_change_taken_as_resolved": "0.45 eV"}}}, "warnings": ["Nothing tests how far the two crystals would react in time, or whether this interface could be grown. Other faces, endings or oxygen contents can give very different values."], "substrate": {"formula": "YIr2", "space_group": "Fd-3m", "lattice_lengths_A": [7.514, 7.514, 7.514], "face": "(100)", "cells_in_the_ending": 1, "outer_planes_before_relaxing": "Ir₂, Y at 0.9 Å, Ir₂ at 1.9 Å, Y at 2.8 Å", "on_the_relaxed_bare_face": "each element's outermost atom lies at a depth of 0.0 Å for Ir and 0.6 Å for Y", "bare_work_function_eV": 4.71}, "film": {"formula": "HfH2", "space_group": "I4/mmm", "lattice_lengths_A": [3.45, 3.45, 4.309], "face": "(101)", "cells_in_the_ending": 1, "outer_planes_before_relaxing": "H, Hf at 0.7 Å, H at 1.3 Å, H at 2.7 Å", "on_the_relaxed_bare_face": "each element's outermost atom lies at a depth of 0.0 Å for H and 0.9 Å for Hf", "note": "The lattice lengths are the unstrained crystal's, and the bare levels the strained film's.", "bare_work_function_eV": 3.82}, "fit": "6 cells of HfH₂(101) on 2 of YIr₂(100), with [10-1] along [011], in 56.5 Å² and 114 atoms; the film is strained by +2.7% and −3.8% in the plane and +1.0% along its normal", "values": {"work_of_separation_J_per_m2": 3.1, "shortest_distance_across_A": 1.73, "contact_potential_eV": -0.89}, "standard_errors": {}, "definitions": {"work_of_separation_J_per_m2": "The energy to part the interface into two relaxed slabs, with the film still strained.", "shortest_distance_across_A": "The shortest distance between an atom of the substrate and one of the film.", "contact_potential_eV": "The film's work function less the substrate's, on the bare faces that join."}, "search": ["the learned potential PET-MAD, with D3's dispersion, relaxed 32 placings of 3 pairs of endings, and has a work of separation of 3.14 J/m² for this one", "YIr₂ ends, before relaxing and in one cell of its face, in Ir₂, Y at 0.9 Å, Ir₂ at 1.9 Å, Y at 2.8 Å", "HfH₂ ends, before relaxing and in one cell of its face, in H, Hf at 0.7 Å, H at 1.3 Å, H at 2.7 Å"], "other_endings": ["in the same DFT with YIr₂ ending in Ir, Y at 0.9 Å, Ir₂ at 1.9 Å, Y at 2.8 Å (the cut goes through a plane of Ir₂, and leaves it partly filled, with Ir), which ranks 0.80 J/m² behind: contact potential +0.03 eV and work of separation 2.55 J/m², with a bare work function of 3.78 eV for YIr₂ and H–Ir nearest across (its joined cell's furthest atom, of Ir, moved 0.68 Å)", "in the same DFT with YIr₂ ending in Y, Ir₂ at 0.9 Å, Y at 1.9 Å, Ir₂ at 2.8 Å, which ranks 1.09 J/m² behind: contact potential +0.55 eV and work of separation 2.03 J/m², with a bare work function of 3.27 eV for YIr₂ and H–Y nearest across (its joined cell's furthest atom, of Hf, moved 0.75 Å)"], "bonding": "shortest distance across 1.73 Å (H–Ir, the film's atom first); contacts within 1.17 times their covalent radii and 0.7 Å of both atoms' shortest: H–Ir 3.5 per nm² at 1.73–1.80 Å, H–Y 3.5 per nm² at 2.32–2.46 Å, Hf–Ir 8.9 per nm² at 2.62–3.21 Å", "structure": {"cell_A": [[5.313, 0.0, 0.0], [0.0, 10.626, 0.0], [0.0, 0.0, 38.4]], "symbols": "Y Ir Ir Y Ir Ir Y Ir Ir Y Ir Ir Y Ir Ir Y Ir Ir Y Ir Ir Y Ir Ir Y Ir Ir Y Ir Ir Y Ir Ir Y Ir Ir Y Ir Ir Y Ir Ir H Hf H H Hf H H Hf H H Hf H H Hf H H Hf H H Hf H H Hf H H Hf H H Hf H H Hf H H Hf H H Hf H H Hf H H Hf H H Hf H H Hf H H Hf H H Hf H H Hf H H Hf H H Hf H H Hf H H Hf H", "substrate_atoms": 42, "positions_from_the_learned_potential_A": [[5.31, 2.65, 7.51], [2.66, 1.24, 8.36], [2.66, 4.07, 8.36], [5.31, 10.62, 9.42], [1.33, 2.65, 10.17], [3.97, 2.66, 10.19], [2.65, 10.63, 11.2], [0.0, 3.97, 12.1], [0.0, 1.33, 12.09], [2.66, 2.66, 13.05], [3.98, -0.0, 13.99], [1.33, -0.0, 13.99], [0.0, 2.66, 14.96], [2.67, 1.32, 15.88], [2.67, 3.99, 15.89], [0.0, 0.02, 16.77], [1.35, 2.64, 17.74], [4.02, 2.67, 17.8], [2.71, 0.07, 18.76], [5.29, 4.04, 19.57], [0.15, 1.33, 19.66], [5.31, 7.97, 7.51], [2.66, 6.55, 8.36], [2.66, 9.38, 8.36], [5.31, 5.31, 9.42], [1.33, 7.97, 10.17], [3.97, 7.97, 10.19], [2.65, 5.31, 11.2], [0.0, 9.29, 12.1], [0.0, 6.65, 12.09], [2.66, 7.97, 13.05], [3.98, 5.31, 13.99], [1.33, 5.31, 13.99], [5.3, 7.98, 14.96], [2.65, 6.63, 15.88], [2.64, 9.3, 15.86], [5.29, 5.31, 16.75], [1.26, 7.94, 17.75], [3.82, 8.0, 17.83], [2.59, 5.26, 18.76], [0.05, 9.37, 19.47], [5.19, 6.61, 19.52], [1.09, 4.65, 30.89], [2.94, 4.65, 30.06], [4.85, 4.65, 29.36], [3.16, 4.65, 28.03], [5.05, 4.65, 27.29], [1.62, 4.65, 26.6], [5.23, 4.66, 25.27], [1.8, 4.66, 24.59], [3.68, 4.66, 23.9], [1.95, 4.7, 22.56], [1.19, 2.91, 21.8], [0.38, 4.62, 21.23], [3.75, 6.42, 30.89], [0.28, 6.42, 30.06], [2.19, 6.42, 29.36], [0.51, 6.42, 28.03], [2.39, 6.42, 27.29], [4.28, 6.42, 26.6], [2.57, 6.43, 25.27], [4.45, 6.45, 24.58], [1.0, 6.46, 23.88], [4.49, 6.46, 22.53], [3.82, 4.69, 21.87], [2.86, 6.24, 20.99], [1.09, 8.2, 30.89], [2.94, 8.19, 30.06], [4.85, 8.19, 29.36], [3.16, 8.19, 28.03], [5.05, 8.19, 27.29], [1.62, 8.19, 26.6], [5.26, 8.2, 25.26], [1.85, 8.2, 24.57], [3.7, 8.2, 23.8], [2.05, 8.21, 22.45], [1.09, 6.47, 21.82], [0.14, 8.21, 22.17], [3.75, 9.97, 30.89], [0.28, 9.96, 30.06], [2.19, 9.96, 29.36], [0.51, 9.97, 28.03], [2.39, 9.96, 27.29], [4.28, 9.96, 26.6], [2.57, 9.97, 25.26], [4.44, 9.95, 24.57], [1.0, 9.93, 23.88], [4.49, 9.98, 22.5], [3.78, 8.16, 21.2], [2.89, 10.13, 21.03], [1.09, 1.11, 30.89], [2.94, 1.11, 30.06], [4.85, 1.11, 29.36], [3.16, 1.11, 28.03], [5.05, 1.11, 27.29], [1.62, 1.11, 26.6], [5.22, 1.11, 25.27], [1.79, 1.11, 24.58], [3.67, 1.12, 23.89], [1.93, 1.12, 22.55], [1.09, 9.96, 21.83], [0.36, 1.14, 21.36], [3.75, 2.88, 30.89], [0.28, 2.88, 30.06], [2.19, 2.88, 29.36], [0.51, 2.88, 28.03], [2.39, 2.88, 27.29], [4.28, 2.88, 26.6], [2.57, 2.89, 25.27], [4.46, 2.89, 24.59], [1.02, 2.89, 23.87], [4.6, 2.91, 22.57], [3.79, 1.16, 21.87], [3.03, 2.93, 21.16]], "relaxed_positions_A": [[5.31, 2.65, 7.51], [2.66, 1.24, 8.36], [2.66, 4.07, 8.36], [5.31, 10.62, 9.42], [1.33, 2.65, 10.17], [3.97, 2.66, 10.19], [2.65, 10.63, 11.2], [0.0, 3.97, 12.1], [0.0, 1.33, 12.09], [2.66, 2.66, 13.05], [3.98, 0.0, 13.99], [1.33, 0.0, 13.99], [-0.0, 2.65, 14.94], [2.67, 1.31, 15.89], [2.67, 3.99, 15.9], [0.02, 0.02, 16.8], [1.33, 2.61, 17.71], [4.0, 2.68, 17.78], [2.74, 0.01, 18.8], [5.24, 4.01, 19.56], [0.18, 1.37, 19.67], [5.31, 7.97, 7.51], [2.66, 6.55, 8.36], [2.66, 9.38, 8.36], [5.31, 5.31, 9.42], [1.33, 7.97, 10.17], [3.97, 7.97, 10.19], [2.65, 5.31, 11.2], [0.0, 9.29, 12.1], [0.0, 6.65, 12.09], [2.66, 7.97, 13.05], [3.98, 5.31, 13.99], [1.33, 5.31, 13.99], [5.31, 7.97, 14.94], [2.63, 6.63, 15.87], [2.64, 9.29, 15.87], [5.27, 5.31, 16.78], [1.29, 7.96, 17.74], [3.94, 7.96, 17.69], [2.55, 5.29, 18.81], [0.03, 9.33, 19.5], [5.17, 6.66, 19.56], [1.04, 4.7, 30.88], [2.88, 4.69, 30.05], [4.79, 4.69, 29.36], [3.11, 4.69, 28.03], [4.99, 4.69, 27.28], [1.57, 4.69, 26.6], [5.24, 4.7, 25.27], [1.83, 4.7, 24.58], [3.71, 4.7, 23.88], [2.0, 4.71, 22.54], [1.25, 2.95, 21.82], [0.46, 4.67, 21.15], [3.7, 6.47, 30.88], [0.23, 6.46, 30.05], [2.13, 6.46, 29.36], [0.45, 6.47, 28.03], [2.34, 6.46, 27.28], [4.22, 6.46, 26.6], [2.59, 6.45, 25.27], [4.49, 6.48, 24.57], [1.04, 6.52, 23.87], [4.57, 6.51, 22.56], [3.89, 4.76, 21.82], [2.94, 6.37, 20.98], [1.04, 8.24, 30.88], [2.88, 8.23, 30.05], [4.79, 8.23, 29.36], [3.11, 8.24, 28.03], [4.99, 8.23, 27.28], [1.57, 8.23, 26.6], [5.27, 8.24, 25.24], [1.9, 8.24, 24.61], [3.75, 8.24, 23.78], [2.08, 8.25, 22.47], [1.17, 6.49, 21.82], [0.33, 8.24, 22.07], [3.7, 10.01, 30.88], [0.23, 10.0, 30.05], [2.13, 10.01, 29.36], [0.45, 10.01, 28.03], [2.34, 10.01, 27.28], [4.22, 10.01, 26.6], [2.58, 10.02, 25.27], [4.47, 10.0, 24.56], [1.03, 9.95, 23.87], [4.54, 10.01, 22.52], [3.88, 8.23, 21.5], [2.95, 10.09, 21.05], [1.04, 1.15, 30.88], [2.88, 1.15, 30.05], [4.79, 1.15, 29.36], [3.11, 1.15, 28.03], [4.99, 1.15, 27.28], [1.57, 1.15, 26.6], [5.23, 1.15, 25.26], [1.82, 1.15, 24.57], [3.7, 1.16, 23.87], [1.96, 1.17, 22.56], [1.16, 10.02, 21.84], [0.41, 1.17, 21.37], [3.7, 2.92, 30.88], [0.23, 2.92, 30.05], [2.13, 2.92, 29.36], [0.45, 2.92, 28.03], [2.34, 2.92, 27.28], [4.22, 2.92, 26.6], [2.57, 2.92, 25.27], [4.48, 2.93, 24.58], [1.03, 2.93, 23.86], [4.63, 2.95, 22.56], [3.82, 1.2, 21.83], [3.05, 2.99, 21.13]], "largest_force_eV_per_A": 0.025}, "run_times": ["structure search with the learned potential PET-MAD and D3 (114 atoms): 194 s on 16 vCPUs (AMD EPYC).", "r²SCAN+rVV10 relaxation of a slab in our DFT code, 7 runs (42 to 114 atoms): 58 to 981 s each on 16 vCPUs (Intel Xeon).", "r²SCAN+rVV10 single point of a slab in our DFT code, 7 runs (42 to 114 atoms): 37 to 415 s each on 16 vCPUs (AMD EPYC, Intel Xeon)."]}